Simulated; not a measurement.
{"formula": "Tl2IBr3", "space_group": "Ibam", "property": "orbital make-up of the electronic states", "method": {"name": "r²SCAN+rVV10, with Löwdin's projections of the states", "program": "our DFT code", "known_error": "In our tests on 61 crystals, our DFT code and VASP agreed within 0.05 eV on a centre and 1 point on a share nine times in ten, but another choice of orbitals often changes a share by 10 to 60% of itself, and typically moves a centre by 0.1 eV, or by 0.3 for an early metal's d and 0.7 for a metal's p."}, "notes": ["Our DFT code projects the states on free atoms' orbitals, made orthogonal by Löwdin's method, and our own script averages over energy, so counts and shares are approximate.", "A shell's centre is the mean energy of the middle 80% of its filled states, over all its element's atoms, and its marks are the means around their 10% and 90% points. Its count includes its share of the bonds, so a formally empty shell has one too.", "Energies are from the valence-band top, and states are counted down to −17 eV. A shell may have gaps between its marks, so its centre is a mean and needn't be a level. Weight in a distant band can pull a mark far out, and the centre too.", "The shares of the highest filled and the lowest empty state are means over any states that are degenerate with them. Those within 0.3 eV can differ, since a flatter band nearby can outweigh that state.", "The rest of the states lies in shells that aren't named, such as most elements' outer s, or in no orbital, as between the atoms.", "These states are calculated without spin–orbit coupling, which would split Br 4p, I 5p and Tl 6p.", "The remaining notes are on the crystal's structure and ground state.", "The gap of a halide in r²SCAN+rVV10 is typically 25 to 35% too narrow, by our tests."], "values": {"filled_shells": {"Tl 6s": {"electrons_per_atom": 2.0, "centre_eV": -3.57, "lower_mark_eV": -5.0, "upper_mark_eV": -0.5}, "Tl 6p": {"electrons_per_atom": 0.8, "centre_eV": null, "lower_mark_eV": null, "upper_mark_eV": -0.9}, "I 5p": {"electrons_per_atom": 4.8, "centre_eV": -2.17, "lower_mark_eV": -4.8, "upper_mark_eV": -0.5}, "Br 4p": {"electrons_per_atom": 5.3, "centre_eV": -1.8, "lower_mark_eV": -4.2, "upper_mark_eV": -0.5}}, "shares_within_0.3_eV_of_the_valence_band_top_percent": {"Br 4p": 59, "Tl 6s": 23, "I 5p": 16, "Tl 6p": 2, "the rest": 1}, "shares_within_0.3_eV_of_the_conduction_band_bottom_percent": {"I 5p": 45, "Br 4p": 41, "Tl 6p": 8, "Tl 6s": 1, "the rest": 5}, "shares_of_the_highest_filled_state_percent": {"Br 4p": 56, "Tl 6s": 34, "I 5p": 8, "Tl 6p": 2}, "shares_of_the_lowest_empty_state_percent": {"I 5p": 43, "Br 4p": 38, "Tl 6p": 12, "Tl 6s": 1, "the rest": 6}}, "structure": {"cell": {"a": 8.579, "b": 12.734, "c": 8.514}, "sites": [["Tl", "8j", 0.1971, 0.3699, 0], ["I", "4a", 0, 0, 0.25], ["Br", "4b", 0.5, 0, 0.25], ["Br", "8g", 0, 0.2138, 0.25]], "relaxed_in": "r²SCAN+rVV10", "starting_structure": "a calculated one from the Alexandria database"}, "ground_state": {"method": "r²SCAN+rVV10", "program": "our DFT code", "energy_above_hull_meV_per_atom": 63, "magnetic_order": "none"}, "notes_on_the_results": {"notes": ["Part of Tl 6p lies far down, among the s bands, which pull its lower mark down to −14.3 eV, and can pull its centre too, which comes out at −4.11 eV, so neither is given as a value."]}, "run_times": {"this_property": ["Our DFT code, r²SCAN+rVV10 single point with density of states (12 atoms, 4×4×4 k-mesh, 9×9×9 k-mesh for the density of states): 25 s on 16 vCPUs (AMD EPYC)."]}}